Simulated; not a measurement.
{"series": "Exchange of hydroxide, oxide or water for C₂H₂O₄, to give M(V) with 2 × oxalate, at a net charge of 0", "what_changes": "the element M", "about": "These values are gathered from the members' own records, and the series may have further members that aren't given here. A pair of members is compared in the methods that have both. The methods disagree on it if two put it in opposite orders, each by more than any stated margin, and it's otherwise too close to tell if one is within that margin. Signs are counted likewise. A percentage is null where the mean size is within the margin. Agreement between methods doesn't show that they're right.", "quantities": [{"quantity": "log₁₀ K of exchange, with 12 outer waters", "methods_and_checks": ["Single points in def2-TZVPD and SMD water, with any CCSD(T) in a local approximation (DLPNO) and near its basis limit, on B3LYP-D4's structures and vibrations of the lowest forms that a learned potential proposed, at 25 °C. Any CCSD(T) has ωB97M-V's outer waters. All methods share their arrangements, which scatter by about 6 kJ/mol a solute, so small differences between members may be chance. We found too few measured constants of this sort to check it. As a rough guide, this is the check of our binding constants. Against 553 binding constants that were measured, or follow from measured constants, ωB97M-V's values with 12 outer waters were 2.5 powers of ten off on average (50% of their mean size), with a mean error of +1.8.", "The local approximation can err more for a metal's oxo ions than for other species. On seven such reactions it was within 0.04 eV of canonical CCSD(T) for four, and off by 1.0, 2.2 and 2.3 powers of ten for the rest, the last being for HMnO₄'s pKa with no outer waters, which it puts at −2.0 against the canonical −4.3 (about 50% off)."], "members": [{"member": "Nb", "note": "[NbO(C₂O₄)(OH)(H₂O)₂] + C₂H₂O₄ ⇌ [NbO(C₂HO₄)(C₂O₄)(H₂O)₂] + H₂O.", "ωB97M-V": 0.1, "PBE0-D3(BJ)": -0.6, "r²SCAN-D4": -0.4, "CCSD(T)": 0.6}, {"member": "Ta", "note": "[Ta(C₂O₄)(OH)₃(H₂O)] + C₂H₂O₄ ⇌ [TaO(C₂HO₄)(C₂O₄)(H₂O)₂] + H₂O.", "ωB97M-V": 4.3, "PBE0-D3(BJ)": 2.7, "r²SCAN-D4": 2.9}]}, {"quantity": "log₁₀ K of exchange, with no outer waters", "methods_and_checks": ["Single points in def2-TZVPD and SMD water, with any CCSD(T) in a local approximation (DLPNO) and near its basis limit, on B3LYP-D4's structures and vibrations of the lowest forms that a learned potential proposed, at 25 °C. Each species' form was chosen by ωB97M-V, allowing for outer waters, and so needn't be its lowest without them, or in another method. We found too few measured constants of this sort to check it. As a rough guide, this is the check of our binding constants. Against 553 binding constants that were measured, or follow from measured constants, ωB97M-V's values with no outer waters were 9.3 powers of ten off on average (185% of their mean size), with a mean error of +9.3.", "The local approximation can err more for a metal's oxo ions than for other species. On seven such reactions it was within 0.04 eV of canonical CCSD(T) for four, and off by 1.0, 2.2 and 2.3 powers of ten for the rest, the last being for HMnO₄'s pKa with no outer waters, which it puts at −2.0 against the canonical −4.3 (about 50% off)."], "members": [{"member": "Nb", "note": "[NbO(C₂O₄)(OH)(H₂O)₂] + C₂H₂O₄ ⇌ [NbO(C₂HO₄)(C₂O₄)(H₂O)₂] + H₂O.", "ωB97M-V": 0.4, "PBE0-D3(BJ)": -0.3, "r²SCAN-D4": 0.5, "LC-ωPBE-D3(BJ)": 0.2, "CCSD(T)": 0.9}, {"member": "Ta", "note": "[Ta(C₂O₄)(OH)₃(H₂O)] + C₂H₂O₄ ⇌ [TaO(C₂HO₄)(C₂O₄)(H₂O)₂] + H₂O.", "ωB97M-V": -3.0, "PBE0-D3(BJ)": -3.8, "r²SCAN-D4": -3.6, "LC-ωPBE-D3(BJ)": -3.6}]}, {"quantity": "the product's shortest bond from the centre to that ligand, in Å", "methods_and_checks": ["B3LYP-D4 in C-PCM water, with no outer waters. Each species' form was chosen by ωB97M-V, allowing for outer waters, and so needn't be its lowest without them, or in another method."], "members": [{"member": "Nb", "note": "In [NbO(C₂HO₄)(C₂O₄)(H₂O)₂].", "B3LYP-D4": 2.079}, {"member": "Ta", "note": "In [TaO(C₂HO₄)(C₂O₄)(H₂O)₂].", "B3LYP-D4": 2.077}]}]}